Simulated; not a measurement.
{"formula": "Cs4SiS4", "space_group": "P4_2/nmc", "property": "spin–orbit splittings at the band edges", "method": {"name": "r²SCAN with spin–orbit coupling", "program": "dft", "known_error": "In our tests on 11 semiconductors with no atom heavier than tellurium, r²SCAN's split-off energies were typically 5% under the measured ones (in Carrier and Wei, arXiv:cond-mat/0403409), while its gaps are usually too narrow, and its spin splittings have had only one test against measurement (Sakano et al., arXiv:1205.3005)."}, "notes": ["The bands, and so the gap, were made self-consistent with spin–orbit coupling, with no atom moved.", "The crystal has an inversion, which with time reversal keeps every level twofold, so no band's spins are split.", "Coordinates of k are in the reciprocal axes of the conventional cell.", "The remaining notes are on the crystal's structure and ground state.", "The gap in r²SCAN+rVV10 is typically 20 to 30% too narrow, by our tests."], "caution": "The crystal's structure or ground state is in some doubt; see the notes after the results.", "structure": {"origin_choice": 2, "cell": {"a": 9.431, "c": 7.062}, "sites": [["Cs", "8g", 0.25, 0.0331, 0.6011], ["Si", "2a", 0.75, 0.25, 0.75], ["S", "8g", 0.25, 0.5606, 0.0818]], "relaxed_in": "r²SCAN+rVV10", "starting_structure": "a calculated one from the Alexandria database"}, "values": {"r²SCAN_gap_without_the_coupling_eV": 3.14, "r²SCAN_gap_with_the_coupling_eV": 3.11, "valence_top_at": "Γ", "conduction_bottom_at": "near k = (0, 0, 0.33)", "valence_spin_splitting_meV": 0, "valence_spin_splitting_coefficient_α_eV_Å": 0, "conduction_spin_splitting_meV": 0, "conduction_spin_splitting_coefficient_α_eV_Å": 0}, "ground_state": {"method": "r²SCAN+rVV10", "program": "dft", "energy_above_hull_meV_per_atom": 16, "magnetic_order": "none"}, "notes_on_the_results": {"notes": ["Without the coupling, neither edge is a threefold level that lies clear of the other bands, so no split-off energy is given.", "The remaining notes are on the crystal's structure and ground state.", "The crystal lies 16 meV per atom above another structure of this formula, one built by analogy with a form of Cs₄SiSe₄, in space group P-43n."]}, "run_times": {"this_property": ["r²SCAN single point, 2 runs (18 atoms): 14 s (16 k-points) and 15 s (72 k-points) on 4 vCPUs.", "r²SCAN single point with band energies, 2 runs (18 atoms, 16 k-points): 10 s (bands at 37 k-points) and 11 s (bands at 20 k-points) on 16 vCPUs (AMD EPYC).", "r²SCAN+SOC single point with band energies (18 atoms, 16 k-points, with a search for the band edges over many further k-points): 13 s on 16 vCPUs (AMD EPYC).", "Together these used 11 vCPU-minutes."]}}